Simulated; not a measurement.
{"formula": "ZnTeO4", "space_group": "C2/c", "property": "relaxed structure and formation energy", "method": {"name": "r²SCAN", "program": "our DFT code", "known_error": "On oxides and halides in our tests, it missed measured formation enthalpies by 0.07 eV per atom and volumes by 1% on average. Its competing phases and elements may have used any of our builds. Put on one zero, their energies agreed within 0.13 meV per atom in nine of ten, but about one magnetic run in fifty ended in another state."}, "notes": ["A learned potential took the relaxation's first steps, and DFT finished it. No distortion of lower symmetry was looked for, except any that an order of spins or orbitals brings, so the crystal may be unstable against one.", "The values with spin–orbit coupling rest on a further run, with no atom moved. All the others leave it out. In our tests on six compounds, our DFT code and VASP differed by 0.01 eV per atom on average in the coupling's effect on the formation energy.", "The hull is built from a list of measured and predicted phases of these elements, in the same method. Most of those were relaxed by a learned potential and then loosely by DFT, which in a few left the potential's cell as it was.", "A label such as O1 counts that element's sites, in the structure's order.", "The formation energy is relative to hcp Zn, trigonal Te and O₂ molecules.", "The gap of an oxide of Zn, Cd, In or tetravalent Sn in r²SCAN is often half the real one."], "structure": {"cell": {"a": 6.039, "b": 11.619, "c": 5.019, "beta": 115.07}, "sites": [["Zn", "4e", 0, 0.2476, 0.25], ["Te", "4e", 0, 0.9275, 0.25], ["O", "8f", 0.182, 0.1874, 0.669], ["O", "8f", 0.1953, 0.0515, 0.1674]], "relaxed_in": "r²SCAN", "before_relaxation": {"source": "a calculated one from the Alexandria database", "space_group": "C2/c", "cell": {"a": 6.059, "b": 11.895, "c": 5.087, "beta": 113.69}, "sites": [["Zn", "4e", 0, 0.2461, 0.25], ["Te", "4e", 0, 0.9285, 0.25], ["O", "8f", 0.1804, 0.1863, 0.6622], ["O", "8f", 0.1969, 0.0508, 0.1606]]}}, "values": {"formation_energy_eV_per_atom": -1.169, "energy_above_hull_meV_per_atom": 86, "cohesive_energy_eV_per_atom": 3.69, "band_gap_eV": 2.23, "gap_is_direct": false, "least_direct_gap_eV": 2.27, "density_g_per_cm3": 5.35, "volume_Å3_per_atom": 13.29, "magnetic_order": "none", "formation_energy_with_spin_orbit_eV_per_atom": -1.157, "band_gap_with_spin_orbit_eV": 2.23, "least_direct_gap_with_spin_orbit_eV": 2.28, "dimensions_of_bonding": 3, "is_polar": false, "nearest_neighbours_Å": {"Te–O": 1.88, "Zn–O": 1.94}, "neighbours": {"Zn": "6 O (2 at 1.94, 2 at 2.04 and 2 at 2.68 Å)", "Te": "6 O (2 at 1.88, 2 at 1.94 and 2 at 2.01 Å) [TeO₆ octahedron, angles 80 to 100°]", "O1": "1 Te at 1.88 Å and 2 Zn at 1.94 and 2.04 Å", "O2": "2 Te at 1.94 and 2.01 Å (100° apart) and 1 Zn at 2.68 Å"}, "shortest_distances_of_other_pairs_Å": {"Zn–Zn": 3.0}, "lowest_mixture_of_other_formulas": [{"formula": "Zn3TeO6", "space_group": "C2/c", "share_of_atoms": 0.556, "formation_energy_eV_per_atom": -1.472, "structure_is_by_analogy": true}, {"formula": "TeO3", "space_group": "R-3c", "share_of_atoms": 0.444, "formation_energy_eV_per_atom": -0.932, "structure_is_from": "the Materials Project"}], "energy_above_that_mixture_meV_per_atom": 63}, "notes_on_the_results": {"notes": ["Through its 6 O, Zn shares edges with 2 Zn and 3 Te, and corners with 2 Te. Through its 6 O, Te shares edges with 3 Zn and 2 Te, and corners with 2 Zn.", "The crystal lies 86 meV per atom above another structure of this formula, one built by analogy with a form of CuTeO₄, in space group Pbcn. That structure has a formation energy of −1.255 eV per atom and 11.2 Å³ per atom, and is listed with 24 atoms in its primitive cell. On its own mesh of k-points, that structure's gap is 1.3 eV in r²SCAN.", "No moments survive from a start with parallel spins.", "The band gap is indirect, from a point near k = (0, 0, 0.33) to Γ. The least direct gap lies at Γ. Here k is in the reciprocal axes of the conventional cell."]}, "run_times": {"relaxation_and_ground_state": ["The learned potential PET-MAD, first guess at the structure, which DFT may not use (12 atoms): 10 s on 4 vCPUs (Intel Xeon).", "Our DFT code, r²SCAN single point, 3 runs (12 atoms): from 5 s (48 k-points) to 37 s (63 k-points, spin-polarised) on 4 vCPUs, summing to 60 s.", "Our DFT code, r²SCAN relaxation (12 atoms, 63 k-points, 8 steps): 19 s on 4 vCPUs (AMD EPYC).", "Our DFT code, r²SCAN single point with band energies (12 atoms, 63 k-points, bands at 128 k-points): 9 s on 16 vCPUs (AMD EPYC).", "Our DFT code, r²SCAN single point with band energies (12 atoms, 63 k-points, bands at 37 k-points): 10 s on 4 vCPUs (AMD EPYC).", "Our DFT code, r²SCAN+SOC single point with band energies (12 atoms, 48 k-points, bands at 13 k-points): 9 s on 16 vCPUs (AMD EPYC).", "Together these used 11 vCPU-minutes."]}}